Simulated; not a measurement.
{"formula": "MgGeF6", "space_group": "Fm-3m", "property": "spin–orbit splittings at the band edges", "method": {"name": "r²SCAN with spin–orbit coupling", "program": "dft", "known_error": "In our tests on 11 semiconductors with no atom heavier than tellurium, r²SCAN's split-off energies were typically 5% under the measured ones (in Carrier and Wei, arXiv:cond-mat/0403409), while its gaps are usually too narrow, and its spin splittings have had only one test against measurement (Sakano et al., arXiv:1205.3005)."}, "notes": ["The bands, and so the gap, were made self-consistent with spin–orbit coupling, with no atom moved.", "The crystal has an inversion, which with time reversal keeps every level twofold, so no band's spins are split.", "The remaining notes are on the crystal's structure and ground state.", "The gap of a halide in r²SCAN is typically 25 to 35% too narrow, by our tests."], "caution": "The crystal's structure or ground state is in some doubt; see the notes after the results.", "structure": {"cell": {"a": 7.533}, "sites": [["Mg", "4a", 0, 0, 0], ["Ge", "4b", 0.5, 0.5, 0.5], ["F", "24e", 0.262, 0, 0]], "relaxed_in": "r²SCAN", "starting_structure": "a calculated one from the Open Quantum Materials Database"}, "values": {"r²SCAN_gap_without_the_coupling_eV": 6.87, "r²SCAN_gap_with_the_coupling_eV": 6.86, "valence_top_at": "Γ", "conduction_bottom_at": "Γ", "valence_split_off_energy_eV": 0.034, "valence_spin_splitting_meV": 0, "valence_spin_splitting_coefficient_α_eV_Å": 0, "conduction_spin_splitting_meV": 0, "conduction_spin_splitting_coefficient_α_eV_Å": 0}, "ground_state": {"method": "r²SCAN", "program": "dft", "energy_above_hull_meV_per_atom": 14, "magnetic_order": "none"}, "notes_on_the_results": {"notes": ["Without the coupling, the valence edge at Γ is a threefold level. With it, the edge there is fourfold, counting spins, and a twofold level lies 34 meV lower, which is the split-off energy.", "Without the coupling, the conduction edge isn't a threefold level that lies clear of the other bands, so it gets no split-off energy.", "The remaining notes are on the crystal's structure and ground state.", "The crystal lies 14 meV per atom above another structure of this formula, one built by analogy with a form of MgSnF₆, in space group R-3."]}, "run_times": {"this_property": ["r²SCAN+SOC single point with band energies (8 atoms, 5×5×5 k-mesh, with a search for the band edges over many further k-points): 7 s on 16 vCPUs (AMD EPYC)."]}}